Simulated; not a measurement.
{"conductor": "NiSi (MnP type)", "space_group": "Pnma", "boundary": "(112) twin boundary", "disorientation_deg": 90, "series": ["The resistance of grain boundaries in NiSi (MnP type): twins by 180° about the boundary's normal", "The resistance of the (112) twin boundary in MnP type conductors"], "method": "Landauer transmission at zero bias between two semi-infinite perfect crystals, from plane-wave PAW DFT in our DFT code, in r²SCAN, PBEsol and LAK (the meta-GGA of Lebeda, Aschebrock and Kümmel), all on one structure. The junction's potential comes from a slab of 192 atoms, with about 15 Å or more of each crystal, k-points that span 38 Å or more, a Gaussian smearing of 0.1 eV and no search for lower electronic states. The program then solved that slab again with Fermi–Dirac occupations at 300 K, on k-points that it chose for an error of 1% in the resistance (130 inequivalent ones in r²SCAN, where the table of runs counts the first run's). Each crystal's potential comes from a bulk run of its own. The plane waves fade out smoothly around 480 eV in r²SCAN, 360 eV in PBEsol and 570 eV in LAK. The conductance per area, G, is averaged over the electrons' energies at 300 K, with the atoms at rest, and is summed over 763 inequivalent k-points in r²SCAN, which the program refined. With G₁ and G₂ the perfect crystals' ballistic conductances, the specific resistance is 1/G − (1/G₁ + 1/G₂)/2, a formula that takes the arriving electrons' directions to be randomised. 1 fΩ m² is 10⁻¹⁵ Ω m².", "structure_found_by": "The clean boundary is flat, ordered and at 0 K. 986 trials on interatomic potentials, ranked by the learned potential PET-MAD, proposed its forms, at the crystal's own composition. r²SCAN relaxed the best in a periodic bicrystal, whose boundaries are about 12 Å apart, and this is the lowest that ended soundly, or the simplest that ties with it. It was then set between two perfect crystals at r²SCAN's lattice, which were held at the offset of that bicrystal's grains, and r²SCAN relaxed the 18 Å between them again, in a slab with about 7 Å or more of each.", "tests": "On 15 ordered grain boundaries in 11 conductors, 25 Å of each crystal in the slab changed the resistance by at most 0.5%. Relaxing a region about 10 Å thicker around each of those boundaries changed its resistance by at most 2%. As a second code, SIESTA with TBtrans repeated 200 of our smaller ordered boundaries in PBEsol, on the same structures and by the same formula. Of those, 95 had a guest, and 183 were drawn at random. It gave no result on 2 more. Our DFT code's whole resistance differed from SIESTA's by a median 1.3%, and by at most 20%.", "lab_check": "We found no usable measurement of the resistance of a boundary or fault in such a compound. On elemental metals' clean boundaries this method missed its lab check, as in earlier studies, since real polycrystals resisted up to several times as much.", "results": {"r²SCAN": {"specific_resistance_fOhm_m2": 2.05, "conductance_per_fOhm_m2": 0.2665, "perfect_crystal's_ballistic_conductance_per_fOhm_m2": 0.588, "percent_of_channels_reflected": 54.6, "program's_estimate_of_the_k_sum's_error_in_the_conductance_percent": 0.7}, "PBEsol": {"specific_resistance_fOhm_m2": 1.98, "conductance_per_fOhm_m2": 0.273, "perfect_crystal's_ballistic_conductance_per_fOhm_m2": 0.594, "percent_of_channels_reflected": 54.1, "program's_estimate_of_the_k_sum's_error_in_the_conductance_percent": 0.7}, "LAK": {"specific_resistance_fOhm_m2": 2.1, "conductance_per_fOhm_m2": 0.262, "perfect_crystal's_ballistic_conductance_per_fOhm_m2": 0.584, "percent_of_channels_reflected": 55.2, "program's_estimate_of_the_k_sum's_error_in_the_conductance_percent": 0.7}}, "range_across_methods_as_percent_of_their_mean": 6.1, "resistivity_that_one_such_boundary_across_a_line_every_10_nm_would_add_uOhm_cm": {"r²SCAN": 20.5, "PBEsol": 19.8, "LAK": 21.0}, "copper_calculated_likewise": {"boundary": "Σ5 (210)[001] symmetric tilt boundary", "specific_resistance_fOhm_m2": {"r²SCAN": 0.142, "PBEsol": 0.14, "LAK": 0.146}, "this_boundary's_over_that": {"r²SCAN": 14, "PBEsol": 14, "LAK": 14}}, "the_boundary": {"about": "In r²SCAN, for the clean boundary in the periodic bicrystal. A bond joins unlike atoms within 2.94 Å. An atom is disturbed if its neighbours lie, as a root mean square, over a tenth of the shortest bond from their places in either grain.", "lattice_constants_A": [5.111, 3.345, 5.569], "energy_J_m2": 0.905, "excess_volume_A3_per_A2": 0.12, "repeat's_area_A2": 48.2, "the_boundary's_plane_is": "a glide plane", "disturbed_atoms_per_nm2": 37.3, "net_bonds_missing_per_nm2": 4.1, "shortest_distances_A": {"bicrystal": {"Ni–Ni": 2.59, "Ni–Si": 2.2, "Si–Si": 2.49}, "bulk": {"Ni–Ni": 2.64, "Ni–Si": 2.26, "Si–Si": 2.65}}}, "its_electrons": {"method": "r²SCAN", "percent_reflected_at_0.15_eV_below_the_Fermi_level_at_it_and_0.15_eV_above": [56, 55, 55], "least_and_most_Bader_charge_e": {"between_the_crystals": {"Si": [0.39, 0.58], "Ni": [-0.73, -0.36]}, "in_the_lower_crystal": {"Si": 0.53, "Ni": -0.53}}}, "structure": {"repeat_in_the_plane_A": [[6.1081, 0.0, 0.0], [2.4453, 7.8958, 0.0]], "lower_crystal": {"fills_the_heights_below_A": 3.022, "vectors_A": [[6.1081, 0.0, 0.0], [2.4453, 7.8958, 0.0], [-1.8314, 1.984, 1.9739]], "atoms_A": [["Ni", 4.156, 1.733, 5.263], ["Ni", 5.313, 5.651, 5.233], ["Ni", 7.451, 6.163, 6.702], ["Ni", 6.294, 2.245, 6.733], ["Si", 4.888, 4.451, 3.211], ["Si", 4.581, 3.762, 6.452], ["Si", 6.72, 3.445, 8.755], ["Si", 7.026, 4.134, 5.513]]}, "atoms_between_A": [["Si", 4.891, 4.453, 3.207], ["Ni", 7.145, 3.665, 3.257], ["Ni", 8.429, 7.644, 3.298], ["Si", 2.749, 2.141, 3.541], ["Si", 6.415, 1.773, 4.469], ["Ni", 3.186, 4.171, 4.724], ["Ni", 2.025, 0.25, 4.76], ["Si", 6.721, 7.369, 4.817], ["Si", 3.049, 6.424, 5.179], ["Ni", 5.311, 5.653, 5.25], ["Ni", 4.152, 1.725, 5.278], ["Si", 7.028, 4.134, 5.501], ["Si", 4.6, 3.765, 6.458], ["Ni", 6.29, 2.222, 6.715], ["Ni", 7.45, 6.152, 6.716], ["Si", 2.439, 1.439, 6.789], ["Si", 4.893, 0.509, 7.192], ["Ni", 3.485, 7.608, 7.194], ["Ni", 2.35, 3.711, 7.192], ["Si", 5.195, 6.113, 7.51], ["Si", 2.734, 5.733, 8.456], ["Si", 6.705, 3.448, 8.666], ["Ni", 3.169, 0.235, 8.708], ["Ni", 4.492, 4.251, 8.723], ["Si", 3.082, 2.51, 9.053], ["Ni", 5.294, 1.727, 9.219], ["Ni", 6.577, 5.696, 9.261], ["Si", 0.884, 0.167, 9.447], ["Ni", 1.368, 2.231, 10.526], ["Si", 6.902, 7.685, 10.537], ["Ni", 2.59, 6.223, 10.711], ["Si", 4.84, 5.516, 10.807], ["Si", 7.436, 4.416, 10.942], ["Ni", 3.564, 3.562, 11.085], ["Ni", 4.649, 7.746, 11.249], ["Si", 5.447, 1.904, 11.49], ["Si", 2.392, 1.904, 12.441], ["Ni", 7.703, 7.746, 12.682], ["Ni", 6.618, 3.562, 12.846], ["Si", 4.382, 4.416, 12.989], ["Si", 1.786, 5.516, 13.125], ["Ni", 5.644, 6.223, 13.22], ["Si", 3.848, 7.685, 13.395], ["Ni", 4.422, 2.231, 13.406], ["Si", 3.938, 0.167, 14.484], ["Ni", 3.523, 5.696, 14.67], ["Ni", 2.24, 1.727, 14.712], ["Si", 6.136, 2.51, 14.878], ["Ni", 1.438, 4.251, 15.209], ["Ni", 0.115, 0.235, 15.224], ["Si", 3.651, 3.448, 15.265], ["Si", 5.788, 5.733, 15.475], ["Si", 2.141, 6.113, 16.421], ["Ni", 5.404, 3.711, 16.739], ["Ni", 6.539, 7.608, 16.737], ["Si", 1.839, 0.509, 16.74], ["Si", 5.493, 1.439, 17.142], ["Ni", 4.396, 6.152, 17.215], ["Ni", 3.236, 2.222, 17.216], ["Si", 1.546, 3.765, 17.474], ["Si", 3.974, 4.134, 18.43], ["Ni", 1.098, 1.725, 18.653], ["Ni", 2.257, 5.653, 18.681], ["Si", 6.103, 6.424, 18.752], ["Si", 3.667, 7.369, 19.115], ["Ni", 5.079, 0.25, 19.171], ["Ni", 6.241, 4.171, 19.207], ["Si", 3.361, 1.773, 19.462], ["Si", 5.803, 2.141, 20.391], ["Ni", 5.375, 7.644, 20.633], ["Ni", 4.091, 3.665, 20.674], ["Si", 1.837, 4.453, 20.724]], "upper_crystal": {"fills_the_heights_above_A": 20.909, "vectors_A": [[-6.1081, 0.0, 0.0], [-2.4453, -7.8958, 0.0], [1.8314, -1.984, 1.9739]], "atoms_A": [["Ni", 4.397, 6.163, 17.229], ["Ni", 3.24, 2.245, 17.199], ["Ni", 1.102, 1.733, 18.668], ["Ni", 2.259, 5.651, 18.698], ["Si", 3.665, 3.445, 15.176], ["Si", 3.972, 4.134, 18.418], ["Si", 1.834, 4.451, 20.721], ["Si", 1.527, 3.762, 17.479]]}}, "run_times": ["r²SCAN relaxation between two leads, in our DFT code (128 atoms): 15 s on one H200.", "r²SCAN transmission in our DFT code (192 atoms): 479 s on one H200.", "PBEsol transmission in our DFT code (192 atoms): 325 s on one H200.", "LAK transmission in our DFT code (192 atoms): 565 s on one H200."]}